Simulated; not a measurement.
{"formula": "AgPuH2Br8", "space_group": "P-1", "property": "orbital make-up of the electronic states", "method": {"name": "r²SCAN+rVV10, with Löwdin's projections of the states", "program": "our DFT code", "known_error": "In our tests on 61 crystals, our DFT code and VASP agreed within 0.05 eV on a centre and 1 point on a share nine times in ten, but another choice of orbitals often changes a share by 10 to 60% of itself, and typically moves a centre by 0.1 eV, or by 0.3 for an early metal's d and 0.7 for a metal's p."}, "notes": ["Our DFT code projects the states on free atoms' orbitals, made orthogonal by Löwdin's method, and our own script averages over energy, so counts and shares are approximate.", "A shell's centre is the mean energy of the middle 80% of its filled states, over all its element's atoms, and its marks are the means around their 10% and 90% points. Its count includes its share of the bonds, so a formally empty shell has one too.", "Energies are from the valence-band top, and states are counted down to −12 eV, or −17 for Pu 6d and Br 4p. A shell may have gaps between its marks, so its centre is a mean and needn't be a level. Weight in a distant band can pull a mark far out, and the centre too.", "In reality the 5f states of Pu are much changed by spin–orbit coupling and by correlation, which are left out, so their figures are only a rough guide.", "The shares of the highest filled and the lowest empty state are means over any states that are degenerate with them. Those within 0.3 eV can differ, since a flatter band nearby can outweigh that state.", "The rest of the states lies in shells that aren't named, such as most elements' outer s, or in no orbital, as between the atoms. Most metals' empty p shells aren't projected on, so their neighbours' counts and shares take in part of that weight.", "The d shell of Pu is wide enough to take in part of the neighbours' states, so its weight in the filled states can be too high.", "These states are calculated without spin–orbit coupling, which would split Br 4p.", "The remaining notes are on the crystal's structure and ground state.", "A partly filled 5f shell has several states in r²SCAN, and a calculation can end in one that is up to 0.1 eV per atom above the lowest, with another gap and another ranking of the magnetic orders.", "r²SCAN puts the filled 5f levels of plutonium too high and the empty ones too low, so the real gap may be much wider than r²SCAN's, as it was by 1.5 to 2 eV in our tests of three dioxides.", "r²SCAN+rVV10 can choose the wrong magnetic order, or give one to a crystal that really has none."], "caution": "The crystal's structure or ground state is in some doubt; see the notes after the results.", "structure": {"cell": {"a": 6.457, "b": 7.464, "c": 6.972, "alpha": 90.08, "beta": 88.66, "gamma": 90.02}, "sites": [["Ag", "1a", 0, 0, 0], ["Pu", "1c", 0, 0.5, 0], ["H", "2i", 0.2592, 0.19, 0.3501], ["Br", "2i", 0.2538, 0.2419, 0.8374], ["Br", "2i", 0.2502, 0.7574, 0.8328], ["Br", "2i", 0.2492, 0.5026, 0.3114], ["Br", "2i", 0.2592, 0.9956, 0.3479]], "relaxed_in": "r²SCAN+rVV10", "starting_structure": "a calculated one from the Alexandria database"}, "values": {"filled_shells": {"Ag 4d": {"electrons_per_atom": 9.7, "centre_eV": -3.29, "lower_mark_eV": -4.3, "upper_mark_eV": -1.3}, "Pu 6d": {"electrons_per_atom": 2.3, "centre_eV": null, "lower_mark_eV": null, "upper_mark_eV": -1.6}, "Pu 5f": {"electrons_per_atom": 5.0, "centre_eV": -1.33, "lower_mark_eV": -2.1, "upper_mark_eV": -0.4}, "H 1s": {"electrons_per_atom": 0.6, "centre_eV": -5.02, "lower_mark_eV": -5.2, "upper_mark_eV": -4.2}, "Br 4p": {"electrons_per_atom": 5.2, "centre_eV": -1.83, "lower_mark_eV": -4.0, "upper_mark_eV": -0.5}}, "shares_within_0.3_eV_of_the_valence_band_top_percent": {"Br 4p": 74, "Ag 4d": 16, "Pu 5f": 8, "Pu 6d": 1, "the rest": 1}, "shares_within_0.3_eV_of_the_conduction_band_bottom_percent": {"Br 4p": 66, "Ag 4d": 24, "Pu 5f": 9, "the rest": 1}, "shares_of_the_highest_filled_state_percent": {"Br 4p": 79, "Ag 4d": 19, "Pu 5f": 1, "the rest": 1}, "shares_of_the_lowest_empty_state_percent": {"Br 4p": 54, "Pu 5f": 22, "Ag 4d": 21, "the rest": 2}, "other_spins_edge_below_the_valence_band_top_eV": 0.06, "other_spins_edge_above_the_conduction_band_bottom_eV": 1.77, "top_and_bottom_have_opposite_spins": false}, "ground_state": {"method": "r²SCAN+rVV10", "program": "our DFT code", "energy_above_hull_meV_per_atom": 20, "magnetic_order": "ferrimagnetic", "kind_of_order_is_decided_in_this_method": false}, "notes_on_the_results": {"notes": ["Part of Pu 6d lies far down, among the s bands, which pull its lower mark down to −14.3 eV, and can pull its centre too, which comes out at −4.78 eV, so neither is given as a value.", "The remaining notes are on the crystal's structure and ground state.", "The ground state's moments on plutonium are the spins alone, without the orbital moments that spin–orbit coupling brings. The real moments on plutonium, and their order, may be quite different, or they may vanish.", "The magnetic order is undecided, since the lowest states are too close to rank with confidence.", "The gap depends on the order: in r²SCAN+rVV10 and on the same k-points, another state, with opposed spins and no net moment, has a gap that is 0.09 eV wider."]}, "run_times": {"this_property": ["Our DFT code, r²SCAN+rVV10 single point with density of states (12 atoms, 100 k-points, 576-point k-mesh for the density of states, spin-polarised): 2.8 min on 16 vCPUs (Intel Xeon)."]}}